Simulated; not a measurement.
{"formula": "Rb(H2SeO3)(HSeO3)", "space_group": "P2_12_12_1", "property": "relaxed structure and ground state", "method": {"name": "BEEF-vdW", "program": "VASP 6.6.1", "in_general": "The crystal is relaxed with density functional theory in VASP, a plane-wave PAW code, using BEEF-vdW, a nonlocal van der Waals functional that was trained on molecules, solids and surfaces, with spin. DFT starts from a learned potential's guess (PET-MAD or PET-OMat) where that lies near the starting structure, and from the starting structure too where the guess goes far. A few collinear magnetic orders are tried wherever a moment survives, and the relaxation keeps the starting symmetry unless such an order lowers it. All this is at 0 K, for perfectly ordered crystals, without zero-point energy, spin–orbit coupling or a Hubbard U. VASP gives the energies, forces and stresses, and our own optimiser moves the atoms and the cell, with the stress corrected for the finite cutoff."}, "structure": {"cell": {"a": 6.13, "b": 6.66, "c": 18.434}, "sites": [["Rb", "4a", 0.0119, 0.0251, 0.337], ["H", "4a", 0.0175, 0.2311, 0.7153], ["H", "4a", 0.1725, 0.0475, 0.1388], ["H", "4a", 0.2236, 0.6895, 0.5154], ["Se", "4a", 0.0308, 0.9239, 0.9959], ["Se", "4a", 0.0514, 0.4407, 0.8531], ["O", "4a", 0.0098, 0.4467, 0.4128], ["O", "4a", 0.0664, 0.7045, 0.8298], ["O", "4a", 0.1808, 0.322, 0.7864], ["O", "4a", 0.2055, 0.5592, 0.5413], ["O", "4a", 0.2252, 0.8966, 0.6771], ["O", "4a", 0.2421, 0.0759, 0.9756]], "relaxed_in": "BEEF-vdW", "starting_structure": "a measured one from the Crystallography Open Database", "before_relaxation": {"space_group": "P2_12_12_1", "cell": {"a": 5.899, "b": 6.243, "c": 17.909}, "sites": [["Rb", "4a", 0.0121, 0.0163, 0.3322], ["H", "4a", 0.0215, 0.252, 0.7205], ["H", "4a", 0.1486, 0.0346, 0.1354], ["H", "4a", 0.232, 0.7093, 0.5114], ["Se", "4a", 0.0191, 0.9187, 0.9914], ["Se", "4a", 0.0337, 0.4536, 0.855], ["O", "4a", 0.027, 0.4393, 0.4147], ["O", "4a", 0.0588, 0.7203, 0.8285], ["O", "4a", 0.1729, 0.3248, 0.7889], ["O", "4a", 0.2067, 0.5674, 0.5417], ["O", "4a", 0.2417, 0.9059, 0.6752], ["O", "4a", 0.2425, 0.0708, 0.9733]]}}, "values": {"volume_Å3_per_atom": 15.68, "density_g_per_cm3": 3.02, "formation_energy_eV_per_atom": -1.017, "band_gap_eV": 3.99, "least_direct_gap_eV": 4.04, "magnetic_order": "none"}, "measured": ["Measured at an unlisted temperature: a = 5.899 Å, b = 6.243 Å and c = 17.909 Å (Kristallografiya 22, 69, 1977; COD 1530500). The relaxed volume is 14.1% larger. In the measured cell, the relaxed fractional coordinates put every atom within 0.18 Å of its measured place."], "notes_on_the_results": {"notes": ["Relaxed Rb(H₂SeO₃)(HSeO₃): space group P2_12_12_1, 48 atoms in the primitive cell, 15.68 Å³ per atom, 3.02 g/cm³", "Neighbours: Rb has 8 O at 2.98 to 3.40 Å [1 more O at 3.98 Å]. H1 has 1 O at 0.99 Å, and faces 1 O at 1.76 Å (O–H···O 169°). H2 and H3 have 1 O at 1.00 to 1.02 Å, and face 1 O at 1.61 to 1.74 Å (O–H···O 172 to 176°). Se1 and Se2 have 3 O at 1.66 to 1.84 Å [SeO₃ trigonal pyramid]. O1 has 1 H at 1.61 Å on another atom, 1 Se at 1.71 Å and 1 Rb at 3.14 Å. O2 and O4 have 1 H at 0.99 to 1.00 Å, 1 Se at 1.81 to 1.84 Å and 1 Rb at 2.98 to 3.15 Å. O3 has 1 Se at 1.66 Å and 2 Rb at 3.12 and 3.21 Å. O5 has 1 H at 1.02 Å, 1 Se at 1.81 Å and 2 Rb at 3.32 and 3.40 Å. O6 has 1 Se at 1.69 Å and 1 Rb at 3.04 Å.", "Formation energy: −1.017 eV per atom, from bcc Rb (space group Im-3m), H₂ molecules, trigonal Se (space group P3_121) and O₂ molecules.", "Magnetism: no moments survive from a start with parallel spins.", "Band gap (BEEF-vdW): 3.99 eV, indirect, from the zone-boundary point k = (0, 0.5, 0) to a point near k = (0.4, 0, 0). The least direct gap is 4.04 eV, at a point near k = (0, 0.42, 0). Here k is in the reciprocal axes of the conventional cell."]}, "run_times": {"this_calculation": ["The learned potential PET-MAD, first guess at the structure, which DFT may not use (48 atoms): 28 s on 4 vCPUs (AMD EPYC).", "VASP, BEEF-vdW single point, 2 runs (48 atoms): 2.6 min (9 k-points, spin-polarised, light settings) and 8.1 min (32 k-points) on 32 vCPUs (AMD EPYC).", "The learned potential PET-OMat, finite-difference Hessian to precondition DFT's relaxation (48 atoms): 12 s on 4 vCPUs (Intel Xeon).", "VASP, BEEF-vdW relaxation (48 atoms, 9 k-points, 8 steps): 18 min on 32 vCPUs (AMD EPYC).", "VASP, BEEF-vdW single point with band energies (48 atoms, 12 k-points, bands at 65 k-points): 21 min on 32 vCPUs (AMD EPYC).", "Together these used 26 vCPU-hours."]}}